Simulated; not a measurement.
{"formula": "Na2IrO3", "space_group": "C2/m", "property": "the phonon spectrum, its stability, and the vibrational entropy and zero-point energy", "method": {"name": "harmonic phonons, starting from the crystal as relaxed in r²SCAN", "program": "dft", "settings": {"functional": "r2SCAN"}, "run_in": "r²SCAN", "by_quantity": ["standard entropy: r²SCAN, harmonic, at 298 K", "heat capacity: r²SCAN, harmonic, at constant volume, at 298 K", "highest phonon at Γ without LO–TO splitting: r²SCAN, harmonic"], "in_general": "Force constants come from frozen waves, after relaxing the crystal again if the functional is another, and the LO–TO splitting from Born charges. Anharmonicity is left out, so a structure that heat keeps stable can have imaginary modes. Soft modes depend strongly on the cell, and therefore on the functional. Nine in ten simple crystals' entropies lie within 6% of measured ones (76 tests; CRC Handbook; Robie and Hemingway, 1995). The DFT code gives the forces and Born charges. Our own scripts find the force constants and frequencies at the calculated wavevectors. phonopy interpolates between them, and the scripts sum over its modes.", "caveats": ["The ground state's runs didn't search the filling of the open d or f shell, so a state of lower energy, perhaps with a gap, may have been missed."]}, "notes": ["Harmonic phonons with r²SCAN, by frozen waves at 6 distinct wavevectors, interpolated by phonopy from a superlattice that is at least 10 Å across. The electrons are smeared by 0.15 eV, which weakens any anomaly that comes from the Fermi surface.", "Dispersion: every mode's frequency in cm⁻¹ along three lines from Γ, in the reciprocal axes of the conventional cell, up to the wave that doubles the primitive cell. A point with * is interpolated."], "values": {"has_no_imaginary_phonon_by_r²SCAN": true, "lowest_optical_phonon_at_Γ_(negative_if_imaginary)_by_r²SCAN_in_cm⁻¹": 122, "highest_phonon_at_Γ_without_the_LO_shift_by_r²SCAN_in_cm⁻¹": 570, "lowest_phonon_among_the_waves_that_double_the_cell_(negative_if_imaginary)_by_r²SCAN_in_cm⁻¹": 58, "most_imaginary_phonon_(negative_or_0_if_there_is_none)_by_r²SCAN_in_cm⁻¹": 0, "top_of_the_phonon_spectrum_by_r²SCAN_in_cm⁻¹": 573, "mean_phonon_frequency_by_r²SCAN_in_cm⁻¹": 315, "ratio_of_the_lowest_phonon_gap's_upper_edge_to_its_lower_(1_if_there_is_no_gap)_by_r²SCAN": 1.12, "zero-point_energy_by_r²SCAN_in_meV_per_atom": 58.6, "vibrational_entropy_at_298_K_by_r²SCAN_in_J/(K·mol_of_atoms)": 20.6, "harmonic_heat_capacity_at_298_K_by_r²SCAN_in_J/(K·mol_of_atoms)": 20.2}, "structure": {"cell": {"a": 5.471, "b": 9.458, "c": 5.545, "beta": 109.6}, "sites": [["Na", "2a", 0, 0, 0], ["Na", "2d", 0, 0.5, 0.5], ["Na", "4g", 0, 0.3404, 0], ["Ir", "4h", 0, 0.167, 0.5], ["O", "4i", 0.2025, 0, 0.707], ["O", "8j", 0.2456, 0.1848, 0.2948]], "relaxed_in": "r²SCAN", "starting_structure": "a calculated one from the Materials Project"}, "notes_on_the_results": {"notes": ["Stability: no mode is imaginary at the wavevectors that were calculated, and the interpolation finds none between them, though it can miss a weak instability to a uniform strain.", "At Γ the optical modes are at 122, 151, 153, 157, 176, 197, 201, 203, 213, 233, 238, 250, 267, 268, 280, 369, 371, 372, 393, 398, 413, 416, 429, 445, 449, 456, 457, 480, 484, 495, 516, 518 and 570 cm⁻¹. The whole spectrum's top is 573 cm⁻¹.", "On the zone's boundary, where a wave doubles the cell, the lowest mode at each point is 58 cm⁻¹ at q = (0, 0, 1/2), 76 cm⁻¹ at q = (1, 0, 0) ≡ (0, 1, 0), 81 cm⁻¹ at q = (1/2, 1/2, 0), 82 cm⁻¹ at q = (1, 0, 1/2) ≡ (0, 1, 1/2) and 84 cm⁻¹ at q = (1/2, 1/2, 1/2). The softest has 80% of its kinetic energy on Ir and 16% on O, and moves the atoms mostly along b. Here q is in the reciprocal axes of the conventional cell. After ≡ comes the shortest equivalent wavevector.", "Branches, with each element's share of their kinetic energy: 18 from 0 to 298 cm⁻¹ (60% Na, 30% Ir, 10% O); 18 from 333 to 573 cm⁻¹ (90% O). The gap between them is 35 cm⁻¹ wide, and the frequency of its upper edge is 1.12 times that of its lower edge.", "The mean frequency is 315 cm⁻¹. By element it is 223 for Na, 177 for Ir and 423 for O. At 298 K the root-mean-square displacement along one axis, averaged over all directions, is 0.101 Å for Na, 0.060 Å for Ir and 0.079 Å for O.", "The zero-point energy is 58.6 meV per atom, and the vibrational free energy, with it, is 30 meV per atom at 298 K, −60 at 600 K and −238 at 1000 K. At 298 K the entropy is 20.6 and the heat capacity at constant volume 20.2 J/(K·mol of atoms), which is 81% of 3R. These leave out anharmonicity, thermal expansion, the electrons' part and the spins' part.", "Along (ζ, 0, 0), ζ = 0: 0 (×3), 122, 151, 153, 157, 176, 197, 201, 203, 213, 233, 238, 250, 267, 268, 280, 369, 371, 372, 393, 398, 413, 416, 429, 445, 449, 456, 457, 480, 484, 495, 516, 518, 570; ζ = 1/2*: 87, 92, 118, 133, 134, 152, 153, 164, 172, 185, 212, 217, 223, 230, 234, 259, 267, 277, 349, 357, 368, 375, 399, 425, 425, 435, 444, 461, 470, 474, 491, 497, 513, 519, 523, 537; ζ = 1: 76, 97, 111, 135, 137, 147, 152, 159, 167, 184, 206, 206, 220, 229, 247, 257, 266, 296, 337, 346, 352, 401, 413, 423, 426, 440, 441, 446, 471, 473, 492, 505, 512, 519, 528, 530.", "Along (0, ζ, 0), ζ = 0: as above; ζ = 1/2*: 40, 50, 91, 126, 145, 154, 159, 160, 186, 191, 205, 217, 219, 228, 250, 263, 274, 285, 347, 353, 363, 406, 408, 419, 422, 428, 441, 459, 467, 475, 475, 489, 497, 518, 519, 559; ζ = 1: 76, 97, 111, 135, 137, 147, 152, 159, 167, 184, 206, 206, 220, 229, 247, 257, 266, 296, 337, 346, 352, 401, 413, 423, 426, 440, 441, 446, 471, 473, 492, 505, 512, 519, 528, 530.", "Along (0, 0, ζ), ζ = 0: as above; ζ = 1/4*: 39, 39, 68, 121, 146, 158, 167, 174, 194, 200, 211, 213, 233, 235, 245, 258, 265, 276, 360, 372, 381, 392, 397, 414, 416, 429, 443, 447, 455, 459, 479, 484, 506, 516, 520, 572; ζ = 1/2: 58, 59, 99, 119, 139, 160, 171, 190, 195, 197, 212, 222, 225, 227, 231, 257, 263, 267, 357, 372, 389, 394, 396, 413, 416, 426, 441, 444, 455, 461, 478, 486, 515, 518, 523, 573."]}, "run_times": {"this_calculation": ["r²SCAN single point, 99 runs (spin-polarised): from 24 s (24 atoms, 384 k-points) to 3.9 min (48 atoms, 192 k-points) on 16 vCPUs, summing to 3.1 h.", "phonopy, phonon spectrum and thermal properties from given force constants (12 atoms): 2 s on 4 vCPUs (AMD EPYC).", "phonopy, phonon dispersion from given force constants (12 atoms): 2 s on 4 vCPUs (AMD EPYC).", "Together these used 50 vCPU-hours."]}}